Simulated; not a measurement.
{"formula": "Hf4Ti2In3N3", "space_group": "C2/c", "property": "electric field gradients and quadrupole couplings", "method": {"name": "r²SCAN", "program": "dft", "known_error": "In our tests on 74 crystals, 83 quadrupole couplings of various elements lay typically 10% from the measured ones, and within 25% four times in five, though small ones can be far off."}, "notes": ["The gradients are for atoms at rest. Vzz is the tensor's principal value of largest size. A coupling is the size of eQVzz/h, for the isotope's tabulated quadrupole moment Q (Stone, IAEA, INDC(NDS)-0833, 2021). A site's number counts its element's sites in the structure's order.", "Spin–orbit coupling is left out, which can move the gradients at and beside Hf and In. In our tests it moved some heavy elements' by next to nothing, and Bi's in Bi₂Se₃ by over half."], "values": {"sites": {"Hf1": {"Vzz_1e21_V_per_m2": 8.31, "asymmetry": 0.08, "isotope": "177Hf", "quadrupole_coupling_size_MHz": 677, "highest_NQR_line_MHz": 145}, "Hf2": {"Vzz_1e21_V_per_m2": 8.27, "asymmetry": 0.09, "isotope": "177Hf", "quadrupole_coupling_size_MHz": 674, "highest_NQR_line_MHz": 144}, "Ti": {"Vzz_1e21_V_per_m2": 1.39, "asymmetry": 0.21, "isotope": "49Ti", "quadrupole_coupling_size_MHz": 8.27, "highest_NQR_line_MHz": 1.76}, "In1": {"Vzz_1e21_V_per_m2": -21.9, "asymmetry": 0.12, "Vzz_axis": "at 38° to its shortest bond (to Hf)", "isotope": "115In", "quadrupole_coupling_size_MHz": 408, "highest_NQR_line_MHz": 67.9}, "In2": {"Vzz_1e21_V_per_m2": -21.8, "asymmetry": 0.12, "Vzz_axis": "at 38° to its shortest bond (to Hf)", "isotope": "115In", "quadrupole_coupling_size_MHz": 407, "highest_NQR_line_MHz": 67.7}, "N1": {"Vzz_1e21_V_per_m2": 0.42, "asymmetry": 0.41, "isotope": "14N", "quadrupole_coupling_size_MHz": 0.209, "highest_NQR_line_MHz": 0.178}, "N2": {"Vzz_1e21_V_per_m2": -0.23, "asymmetry": 0.42, "isotope": "14N", "quadrupole_coupling_size_MHz": 0.114, "highest_NQR_line_MHz": 0.098}}}, "structure": {"cell": {"a": 9.545, "b": 5.514, "c": 14.896, "beta": 102.33}, "sites": [["Hf", "8f", 0.1117, 0.0836, 0.0853], ["Hf", "8f", 0.2218, 0.083, 0.4148], ["Ti", "8f", 0.057, 0.4171, 0.9218], ["In", "4e", 0, 0.9031, 0.25], ["In", "8f", 0.16, 0.4233, 0.2499], ["N", "4c", 0.25, 0.25, 0], ["N", "8f", 0.0824, 0.2523, 0.5]], "relaxed_in": "r²SCAN", "starting_structure": "a calculated one from the Open Quantum Materials Database"}, "ground_state": {"method": "r²SCAN", "program": "dft", "energy_above_hull_meV_per_atom": 13, "magnetic_order": "none"}, "notes_on_the_results": {"notes": ["By Löwdin's projections, In1's p orbital along the axis of Vzz holds 1.05 electrons, and the two across it 0.65 each on average; In2's p orbital along the axis of Vzz holds 1.05 electrons, and the two across it 0.65 each on average. These counts move charge from anions to cations, so they compare only between sites with like neighbours, and to about 0.03 electron. In our tests such counts followed large changes of a gradient, but not always those of about 10%.", "At Hf1, Hf2, Ti, N1 and N2, a coarser mesh of k-points may change the gradient by up to a quarter, or by 0.04 × 10²¹ V/m² where it is small."]}, "run_times": {"this_property": ["r²SCAN single point with electric field gradients, 2 runs (24 atoms): 54 s (243 k-points) and 76 s (576 k-points) on 16 vCPUs (Intel Xeon).", "r²SCAN single point (24 atoms, 243 k-points): 60 s on 16 vCPUs (Intel Xeon).", "Together these used 51 vCPU-minutes."]}}